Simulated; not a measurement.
{"formula": "HfTi2Se4", "space_group": "C2/m", "property": "band gap", "method": {"name": "HSE06, without phonons or spin–orbit coupling", "program": "dft", "known_error": "In our tests on 44 magnetic insulators of 3d metals, HSE06 missed the measured gap, mostly an edge of absorption, by 0.7 eV on average, and was usually too wide."}, "notes": ["Whether the gap is direct is judged in the zone of the magnetic cell, which is twice as large as the crystal's primitive cell and folds its bands.", "HSE06 can hold up moments and open a false gap in a compound that is really a metal, as many with one d electron or a mixed valence are.", "The remaining notes are on the crystal's structure and ground state.", "Without a U, r²SCAN can turn an insulating sulfide or selenide with moments into a metal, as r²SCAN did GaV₄S₈ in our tests, though most such metals had no gap in HSE06 either.", "r²SCAN can give a metal moments that are too large, or that the real one lacks, and can choose the wrong order."], "caution": "Some of these results are doubtful; see the notes after them.", "structure": {"cell": {"a": 13.851, "b": 3.674, "c": 6.542, "beta": 117.47}, "sites": [["Hf", "2a", 0, 0, 0], ["Ti", "4i", 0.2533, 0, 0.3032], ["Se", "4i", 0.1133, 0, 0.4552], ["Se", "4i", 0.3631, 0, 0.0259]], "relaxed_in": "r²SCAN", "starting_structure": "a calculated one from the Alexandria database"}, "values": {"band_gap_eV": 0.19, "gap_type": "indirect", "least_direct_gap_eV": 0.57}, "ground_state": {"method": "r²SCAN", "program": "dft", "energy_above_hull_meV_per_atom": 40, "band_gap_eV": 0.0, "band_gap_with_spin_orbit_eV": 0.0, "magnetic_order": "antiferromagnetic"}, "notes_on_the_results": {"notes": ["HSE06's state is the lower of two that were found with the d or f orbitals filled differently, by 3 meV per atom.", "The remaining notes are on the crystal's structure and ground state.", "In its magnetic order, a distortion strains the crystal by up to 0.7% and shifts atoms by up to 0.07 Å, which is averaged out in the structure that is given."]}, "run_times": {"this_property": ["HSE06 single point with band energies, 5 runs (14 atoms, 4×4×4 k-mesh, spin-polarised): from 1.7 min to 2.8 min (both of those: bands at 5 k-points) on 32 vCPUs (AMD EPYC), summing to 11 min.", "PBEsol+U single point, 2 runs (14 atoms, 8 k-points, spin-polarised): 12 to 15 s each on 4 vCPUs (AMD EPYC).", "PBEsol+U search for the lowest filling of the orbitals (14 atoms, 8 k-points, spin-polarised, light settings): 88 s on 4 vCPUs (AMD EPYC).", "Together these used 6.1 vCPU-hours."]}}